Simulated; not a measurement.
{"material": "amorphous B₄₈Al₂₉P₁₄Si₉ oxide", "family": "silicate glasses and oxynitrides", "design": {"base": "B", "second": "Si", "second_percent": 9, "third": "Al", "third_percent": 29, "fourth": "P", "fourth_percent": 14, "nitrogen": 0}, "nominal_atomic_percent": {"Al": 10.8, "B": 17.88, "O": 62.76, "P": 5.21, "Si": 3.35}, "method": "One cell of this glass, which learned potentials quenched from the melt and DFT then relaxed. One cell's values scatter about the glass's. Springs kept the hot anions from pairing. So fast a quench leaves more disorder than a real glass has, and the composition may really crystallise or unmix. VASP then calculated the cells in r²SCAN+rVV10 at one k-point, without spin. A learned potential proposes how the ions follow a strain or a field, and directions in which it slides are pinned. That can leave one cell's modulus a fifth too high. The moduli are Voigt's averages, an upper bound. Neighbours are counted within 1.32 times the cation's usual distance to its three nearest anions, and their means are over the cations. The mean bond length averages each kind of bond's median. The formation energy is from the elements' crystals and molecules, with no correction. The electrons' responses are plain r²SCAN's. The spectrum is of independent electrons on a finer mesh, with the empty bands raised by HSE06's shift. Tauc's line is fitted where α is 30,000 to 200,000 per cm, and no gap is given where it ends well below the cells' lowest transitions. The index is at 633 nm, from ε∞ in a finite field, with that spectrum's dispersion.", "check_against_measurements": {"summary": "Against measurements on dense films and bulk glasses of oxides and oxynitrides, this method's mean error, and its root-mean-square error in a change, were: density 1% low and 5% (45 cases); Young's modulus 18% low and 21% (29 cases); index 1% high and 3% (34 cases); dielectric constant κ 3% low and 37% (76 cases); Tauc gap 13% low and 23% (31 cases, and 1 with no value). Over amorphous materials of all sorts, they were 1% high and 2% for 50 bond lengths, and 1% high and 13% for 53 coordination numbers. No formation energy or thermal conductivity was compared.", "properties": {"density": {"bar": "met", "least_change_taken_as_resolved": "12%"}, "Young's modulus": {"bar": "missed, with an error in a change of 21% (23% among films), against a bar of 11% and 64% for predicting no change", "least_change_taken_as_resolved": "26%"}, "refractive index": {"bar": "missed, with an error in a change of 4.1% among films, against a bar of 3.5% and 19% for predicting no change", "least_change_taken_as_resolved": "7%"}, "dielectric constant κ": {"bar": "missed, with an error in a change of 37% (45% among films), against a bar of 15% and 90% for predicting no change", "least_change_taken_as_resolved": "57%"}, "Tauc gap": {"bar": "missed, with an error in a change of 23%, against a bar of 9% and 39% for predicting no change", "least_change_taken_as_resolved": "26%"}, "mean bond length": {"bar": "missed, with an error in a change of 2.7% among films, against a bar of 2% and 22% for predicting no change", "least_change_taken_as_resolved": "4%"}, "mean coordination number": {"bar": "missed, with an error in a change of 13% (15% among films), against a bar of 10% and 69% for predicting no change", "least_change_taken_as_resolved": "17%"}}}, "atoms_in_the_cell": {"Al": 10, "B": 18, "O": 63, "P": 6, "Si": 3}, "density_g_per_cm3": 2.249, "youngs_modulus_gpa": 56.415, "mean_coordination": 3.595, "mean_bond_length_angstrom": 1.538, "formation_energy_ev_per_atom": -2.695, "static_dielectric_constant": 4.42, "refractive_index": 1.505, "tauc_gap_ev": 7.293, "bulk_modulus_gpa": 33.175, "shear_modulus_gpa": 23.186, "electronic_dielectric_constant": 2.241, "hse06_gap_between_levels_at_gamma_ev": 6.624, "failures": [], "structure_from_the_learned_potential": {"cubic_cell_side_angstrom": 10.901, "positions_angstrom": {"Al": [[8.616, 3.889, 4.941], [9.226, 6.824, 4.006], [10.23, 10.502, 7.208], [3.226, 6.12, 9.096], [9.727, 4.831, 2.268], [9.68, 3.75, 10.321], [7.646, 1.264, 3.683], [10.636, 10.445, 3.973], [9.12, 9.201, 0.169], [4.472, 10.444, 1.306]], "B": [[1.228, 2.784, 0.279], [1.455, 6.277, 6.968], [4.611, 10.872, 4.132], [5.563, 1.097, 8.448], [6.805, 8.413, 9.749], [8.692, 5.707, 8.914], [3.395, 2.281, 1.428], [5.891, 8.728, 7.336], [3.144, 0.857, 7.854], [1.805, 10.222, 6.154], [10.317, 2.276, 3.372], [8.388, 9.337, 2.942], [7.502, 4.896, 0.058], [4.32, 3.522, 6.024], [7.09, 10.76, 1.344], [6.674, 3.031, 9.375], [6.611, 3.529, 6.944], [3.934, 9.24, 5.974]], "O": [[9.922, 8.831, 7.574], [4.489, 10.298, 5.358], [6.234, 7.87, 10.873], [9.686, 7.251, 5.628], [2.648, 6.474, 7.487], [6.041, 10.523, 0.56], [4.362, 0.405, 8.176], [6.796, 0.59, 5.036], [4.795, 10.193, 3.014], [3.102, 3.756, 6.628], [0.328, 6.821, 7.574], [7.705, 5.828, 9.824], [0.06, 1.098, 3.312], [5.283, 3.098, 6.849], [8.856, 4.689, 0.757], [8.85, 10.373, 3.723], [6.411, 2.71, 3.574], [2.261, 0.316, 6.982], [3.399, 9.152, 0.721], [8.708, 6.685, 7.862], [8.848, 0.274, 6.535], [4.31, 1.363, 4.156], [4.24, 3.05, 2.301], [4.188, 6.796, 1.168], [4.823, 5.912, 9.676], [0.02, 0.387, 8.607], [2.652, 4.403, 9.084], [6.632, 0.737, 7.722], [4.386, 3.742, 4.67], [5.677, 2.061, 9.404], [3.6, 1.013, 1.163], [7.211, 4.007, 5.869], [1.859, 7.448, 1.747], [2.389, 3.03, 0.929], [2.534, 9.126, 5.855], [6.887, 9.304, 6.597], [9.918, 4.263, 6.068], [0.949, 1.465, 10.687], [2.49, 7.235, 10.257], [7.238, 3.52, 10.495], [9.664, 4.809, 8.959], [5.995, 8.393, 8.63], [7.396, 0.964, 2.0], [8.689, 5.166, 3.731], [7.166, 3.501, 8.174], [0.396, 3.789, 0.046], [10.556, 3.369, 2.63], [10.529, 6.453, 2.746], [0.892, 3.537, 7.512], [0.464, 10.361, 5.74], [8.041, 8.947, 9.764], [2.73, 2.055, 8.468], [10.019, 10.689, 10.849], [1.217, 5.43, 5.873], [6.463, 5.399, 0.884], [9.52, 2.038, 9.889], [4.642, 8.432, 6.779], [0.972, 3.03, 5.004], [9.035, 2.336, 4.131], [0.257, 8.986, 3.175], [8.294, 8.071, 3.317], [10.32, 8.111, 0.753], [8.024, 9.627, 1.582]], "P": [[4.919, 2.687, 3.623], [9.854, 7.391, 7.133], [0.511, 4.019, 5.973], [10.548, 0.925, 10.004], [2.384, 3.454, 7.969], [2.999, 7.689, 0.723]], "Si": [[0.287, 7.832, 2.057], [5.494, 6.445, 0.137], [7.278, 10.881, 6.43]]}}, "structure_relaxed_by_dft": {"cubic_cell_side_angstrom": 10.876, "positions_angstrom": {"Al": [[8.608, 3.881, 4.926], [9.27, 6.852, 4.001], [10.198, 10.506, 7.155], [3.331, 5.987, 9.022], [9.852, 4.859, 2.318], [9.465, 3.675, 10.373], [7.652, 1.199, 3.561], [10.649, 10.464, 3.916], [9.043, 9.105, 0.113], [4.61, 10.432, 1.008]], "B": [[1.06, 2.673, 0.405], [1.508, 6.058, 6.912], [4.791, 10.558, 3.917], [5.571, 1.424, 8.26], [6.677, 8.481, 9.83], [8.794, 5.79, 9.026], [3.272, 2.105, 1.423], [5.606, 8.956, 7.567], [3.105, 0.804, 7.955], [1.791, 10.23, 6.107], [10.338, 2.31, 3.432], [8.384, 9.341, 2.866], [7.586, 5.019, 0.169], [4.218, 3.652, 6.148], [7.167, 10.833, 1.171], [6.74, 3.331, 9.236], [6.508, 4.085, 6.88], [3.892, 9.148, 5.819]], "O": [[10.066, 8.814, 7.543], [4.7, 9.568, 4.844], [6.214, 7.878, 0.112], [9.702, 7.236, 5.635], [2.73, 6.196, 7.392], [6.186, 10.645, 0.27], [4.43, 0.613, 8.102], [6.805, 0.352, 4.84], [5.124, 10.288, 2.664], [3.068, 3.209, 6.785], [0.449, 6.758, 7.475], [7.834, 6.003, 9.966], [0.087, 1.138, 3.256], [5.116, 4.235, 6.941], [8.844, 4.734, 0.908], [8.88, 10.394, 3.608], [6.253, 2.462, 3.559], [2.288, 0.154, 7.104], [3.516, 9.102, 0.527], [8.829, 6.706, 7.912], [8.763, 0.248, 6.543], [4.289, 0.981, 4.304], [3.995, 2.713, 2.498], [4.142, 6.734, 1.134], [4.923, 5.89, 9.646], [10.875, 0.403, 8.558], [2.748, 4.27, 9.158], [6.528, 1.266, 7.321], [4.301, 3.393, 4.811], [5.722, 2.374, 9.226], [3.611, 0.954, 0.881], [7.117, 4.062, 5.712], [1.879, 7.539, 1.61], [2.233, 2.892, 1.048], [2.506, 9.221, 5.589], [6.625, 9.546, 6.889], [9.831, 4.098, 6.189], [0.805, 1.381, 10.729], [2.546, 7.155, 10.116], [7.453, 3.628, 10.373], [9.7, 4.828, 9.08], [5.703, 8.571, 8.853], [7.539, 1.041, 1.831], [8.771, 5.192, 3.769], [7.125, 3.967, 8.09], [0.181, 3.657, 0.255], [10.698, 3.496, 2.917], [10.597, 6.497, 2.757], [0.849, 3.484, 7.728], [0.453, 10.43, 5.696], [7.953, 8.881, 9.688], [2.52, 1.851, 8.715], [9.868, 10.61, 10.731], [1.209, 5.12, 5.9], [6.448, 5.368, 0.926], [9.421, 1.998, 9.789], [4.364, 8.68, 6.997], [0.835, 2.633, 5.337], [8.978, 2.334, 4.073], [0.315, 9.026, 3.11], [8.338, 8.08, 3.282], [10.281, 8.073, 0.715], [7.972, 9.603, 1.52]], "P": [[4.78, 2.357, 3.751], [9.949, 7.375, 7.125], [0.431, 3.768, 6.159], [10.432, 0.884, 9.943], [2.338, 3.255, 8.15], [3.03, 7.671, 0.593]], "Si": [[0.318, 7.863, 2.003], [5.501, 6.43, 0.175], [7.182, 0.097, 6.367]]}}, "run_times": ["melt and quench on the learned potential PET-MAD-S 1.6 (with VASP's single points, to correct its pressure), 6 runs (99 to 102 atoms): 4,581 to 6,626 s each on 4 vCPUs (AMD EPYC).", "r²SCAN+rVV10 relaxation in VASP, 6 runs (99 to 102 atoms): 341 to 1,201 s each on 16 vCPUs (AMD EPYC).", "r²SCAN response to a field in VASP, 4 runs (99 to 102 atoms): 1,216 to 1,888 s each on 16 vCPUs (AMD EPYC).", "r²SCAN+rVV10 force constants in VASP, 4 runs (99 to 102 atoms): 540 to 930 s each on 16 vCPUs (AMD EPYC).", "r²SCAN+rVV10 elastic constants in VASP, 6 runs (99 to 102 atoms): 780 to 1,186 s each on 16 vCPUs (AMD EPYC).", "HSE06 levels in VASP, 4 runs (99 to 102 atoms): 108 to 184 s each on 16 vCPUs (AMD EPYC).", "r²SCAN optical spectrum in VASP, 4 runs (99 to 102 atoms): 421 to 562 s each on 16 vCPUs (AMD EPYC, Intel Xeon).", "r²SCAN response to a field in VASP (again, by damped steps, as the Born charges had missed their sum rule) (99 atoms): 1,932 s on 16 vCPUs (AMD EPYC)."]}